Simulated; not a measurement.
{"formula": "TlGdW2O8", "space_group": "C2/c", "property": "relaxed structure and formation energy", "method": {"name": "r²SCAN", "program": "our DFT code", "known_error": "On oxides and halides in our tests, it missed measured formation enthalpies by 0.07 eV per atom and volumes by 1% on average. Its competing phases and elements may have used any of our builds. Put on one zero, their energies agreed within 0.13 meV per atom in nine of ten, but about one magnetic run in fifty ended in another state."}, "notes": ["The values with spin–orbit coupling rest on a further run, with no atom moved and the spins started along c. All the others leave it out. In our tests on six compounds, our DFT code and VASP differed by 0.01 eV per atom on average in the coupling's effect on the formation energy.", "The hull is built from a list of measured and predicted phases of these elements, in the same method. Most of those were relaxed by a learned potential and then loosely by DFT, which in a few left the potential's cell as it was.", "In our tests the cohesive energies of 22 transition metals missed by 0.4 eV per atom on average, and a compound carries its elements' errors in proportion.", "Without spin–orbit coupling, which lowers free atoms of Tl, Pb, Bi and Po, the cohesive energy is too high.", "A label such as O1 counts that element's sites, in the structure's order.", "Our list of phases has no other structure of this formula, so none was compared.", "In a wide-gap oxide of Ti, V, Nb, Ta, Mo or W, the gap in r²SCAN is typically 0 to 15% below the measured edge of absorption, by our tests.", "r²SCAN can choose the wrong magnetic order, or give one to a crystal that really has none."], "caution": "Some of these results are doubtful; see the notes after them.", "values": {"formation_energy_eV_per_atom": -2.57, "energy_above_hull_meV_per_atom": 0, "cohesive_energy_eV_per_atom": 6.3, "band_gap_eV": 3.61, "gap_is_direct": false, "least_direct_gap_eV": 3.7, "density_g_per_cm3": 8.74, "volume_Å3_per_atom": 13.58, "magnetic_order": "antiferromagnetic", "kind_of_order_is_decided_in_this_method": false, "net_moment_μB_per_formula_unit": 0.0, "formation_energy_with_spin_orbit_eV_per_atom": -2.544, "band_gap_with_spin_orbit_eV": 3.56, "dimensions_of_bonding": 3, "is_polar": false, "nearest_neighbours_Å": {"W–O": 1.78, "Gd–O": 2.32, "Tl–O": 2.81}, "neighbours": {"Tl": "10 O at 2.81 to 3.17 Å [2 more O at 3.46 Å]", "Gd": "8 O (6 at 2.32 to 2.38 and 2 at 2.72 Å)", "W": "6 O at 1.78 to 2.30 Å [WO₆ octahedron, uneven bonds, angles 72 to 105°]", "O1": "2 W at 1.96 and 2.11 Å (108° apart), 1 Gd at 2.33 Å and 1 Tl at 3.02 Å", "O2": "1 W at 1.78 Å, 1 Gd at 2.32 Å and 1 Tl at 2.97 Å", "O3": "2 W at 1.79 and 2.30 Å (136° apart) and 2 Tl at 2.81 and 2.91 Å", "O4": "1 W at 1.83 Å, 2 Gd at 2.38 and 2.72 Å and 1 Tl at 3.17 Å"}, "shortest_distances_of_other_pairs_Å": {"W–W": 3.28, "Gd–W": 3.61, "Tl–W": 3.76, "Tl–Gd": 3.79}, "lowest_mixture_of_other_formulas": [{"formula": "Gd2W2O9", "space_group": "P2_1/c", "share_of_atoms": 0.542, "formation_energy_eV_per_atom": -2.979, "structure_is_from": "the Materials Project"}, {"formula": "Tl2W2O7", "space_group": "P2_1/c", "share_of_atoms": 0.458, "formation_energy_eV_per_atom": -1.999, "structure_is_by_analogy": true}], "energy_above_that_mixture_meV_per_atom": -40}, "structure": {"cell": {"a": 10.746, "b": 10.557, "c": 7.571, "beta": 130.64}, "sites": [["Tl", "4e", 0, 0.2056, 0.25], ["Gd", "4e", 0, 0.7728, 0.25], ["W", "8f", 0.1951, 0.4991, 0.733], ["O", "8f", 0.0245, 0.3936, 0.9725], ["O", "8f", 0.1295, 0.0793, 0.6909], ["O", "8f", 0.1889, 0.4283, 0.4406], ["O", "8f", 0.2286, 0.1566, 0.1303]], "relaxed_in": "r²SCAN", "before_relaxation": {"source": "a calculated one from the Materials Project", "space_group": "C2/c", "cell": {"a": 10.949, "b": 10.767, "c": 7.518, "beta": 130.04}, "sites": [["Tl", "4e", 0, 0.2034, 0.25], ["Gd", "4e", 0, 0.7757, 0.25], ["W", "8f", 0.1938, 0.495, 0.7211], ["O", "8f", 0.0215, 0.392, 0.9684], ["O", "8f", 0.1309, 0.0825, 0.6905], ["O", "8f", 0.1877, 0.4318, 0.4425], ["O", "8f", 0.223, 0.1561, 0.126]]}}, "notes_on_the_results": {"notes": ["DFT reaches this structure both by itself and after a learned potential has taken the relaxation's first steps. No distortion of lower symmetry was looked for, except any that an order of spins or orbitals brings, so the crystal may be unstable against one.", "The lowest orders that were compared lie within 1 meV per magnetic atom of each other, so in this method the crystal would order only below about 10 K, if at all, unless other pairs of spins couple more strongly.", "Through its 10 O, Tl shares faces with 2 Gd, edges with 2 Tl and 8 W, and corners with 2 Gd. Through its 8 O, Gd shares faces with 2 Tl, edges with 2 Gd and 2 W, and corners with 2 Tl and 6 W. Through its 6 O, W shares edges with 4 Tl, 1 Gd and 1 W, and corners with 3 Gd and 2 W (W–O–W 136°).", "The formation energy is relative to hcp Tl, ferromagnetic hcp Gd, bcc W and O₂ molecules.", "The magnetic order is undecided, since the lowest states are too close to rank with confidence.", "The band gap is indirect, from the zone-boundary point k = (0, 1, 0) to a point near k = (0, 1, 0.22). At their nearest, the two edges' k-points lie 0.24 Å⁻¹ apart. The least direct gap lies at a point near k = (0.02, 1, −0.15). Here k is in the reciprocal axes of the conventional cell."]}, "run_times": {"relaxation_and_ground_state": ["The learned potential PET-OMat, first guess at the structure, which DFT may not use (24 atoms): 11 s on 4 vCPUs (AMD EPYC).", "Our DFT code, r²SCAN single point, 8 runs (24 atoms, spin-polarised): from 32 s (24 k-points, light settings) to 48 s (3×3×3 k-mesh, light settings) on 4 vCPUs (Intel Xeon), summing to 5.0 min.", "Our DFT code, r²SCAN single point, 9 runs (spin-polarised): from 15 s (48 atoms, 12 k-points, light settings) to 48 s (24 atoms, 5×5×5 k-mesh) on 16 vCPUs, summing to 4.3 min.", "Our DFT code, r²SCAN relaxation, 2 runs (24 atoms, 3×3×3 k-mesh, spin-polarised): 22 s (8 steps) and 23 s (7 steps) on 16 vCPUs (Intel Xeon).", "Our DFT code, r²SCAN single point with band energies, 3 runs (24 atoms, spin-polarised): from 30 s (3×3×3 k-mesh, bands at 12 k-points) to 2.0 min (5×5×5 k-mesh, bands at 75 k-points) on 16 vCPUs (Intel Xeon), summing to 3.7 min.", "Our DFT code, r²SCAN+SOC single point with band energies (24 atoms, 3×3×3 k-mesh, bands at 12 k-points): 85 s on 16 vCPUs (Intel Xeon).", "Together these used 3.0 vCPU-hours."]}}